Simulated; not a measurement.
{"formula": "BaCdCoF6", "space_group": "P-31c", "property": "magnetic ordering temperature, exchange couplings and magnons", "method": {"name": "r²SCAN+U (U = 2.3 eV on Co) fit to collinear orders' energies, with a classical Monte Carlo", "program": "The DFT code and UppASD 6.0.2", "known_error": "On oxides and fluorides with a U it was mostly too low, and came within a quarter of the measured ordering temperature for 7 of 9 in our first test but only 1 of 11 in a second, where it gave 0.1 to 2 times the measured one, and it was far too high for a ferromagnetic iodide."}, "notes": ["These values belong to the calculated collinear order, which may well not be the real one, and another order would have others.", "The couplings are from the energies of collinear orders, with the relaxed crystal held. 10 runs were made, in cells of up to 36 atoms. The k-meshes have 16 to 48 points.", "The remaining notes are on the crystal's structure and ground state.", "In our tests on five chlorides and bromides, the gap in r²SCAN with a U was up to 1.5 eV too narrow. We have tested no fluoride, whose gap may be several eV too narrow.", "r²SCAN+U can choose the wrong magnetic order, or give one to a crystal that really has none."], "caution": "The crystal's structure or ground state is in some doubt; see the notes after the results.", "values": {"curie_temperature_K": null}, "structure": {"cell": {"a": 5.664, "c": 10.966}, "sites": [["Ba", "2b", 0, 0, 0], ["Cd", "2c", "1/3", "2/3", 0.25], ["Co", "2d", "2/3", "1/3", 0.25], ["F", "12i", 0.0237, 0.3762, 0.6457]], "relaxed_in": "r²SCAN+U (U = 2.3 eV on Co)", "starting_structure": "a calculated one from the Alexandria database"}, "ground_state": {"method": "r²SCAN+U", "program": "dft", "energy_above_hull_meV_per_atom": 52, "magnetic_order": "ferromagnetic", "kind_of_order_is_decided_in_this_method": false}, "notes_on_the_results": {"notes": ["They are fitted to E = −Σ J e·e over pairs of unit vectors, so a positive J favours parallel spins. There are 3 couplings, out to 8.5 Å, which take in those of longer bonds. The fit misses the energies by 0.00 meV per spin, where those energies span 0.05 meV per spin. The spins are Co 3.0 μB, by the orders' net moments.", "No coupling reaches 0.01 meV, so its spins are as good as free, and there are no values.", "The remaining notes are on the crystal's structure and ground state.", "The magnetic order is undecided, since the lowest states are too close to rank with confidence."]}, "run_times": {"this_property": ["r²SCAN+U single point, 2 runs (18 atoms, 48 k-points, spin-polarised): 21 s each on 4 vCPUs (Intel Xeon).", "r²SCAN+U single point, 8 runs (36 atoms, spin-polarised): from 18 s to 43 s (both of those: 16 k-points) on 16 vCPUs (Intel Xeon), summing to 3.6 min.", "Together these used 61 vCPU-minutes."]}}